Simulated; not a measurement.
{"formula": "RbYZnSe3", "space_group": "Cmcm", "property": "effective masses", "method": {"name": "r²SCAN+rVV10 without spin–orbit coupling or phonons, as the bare bands' conductivity masses, averaged over each edge's carriers at 300 K", "program": "The DFT code and BoltzTraP2 26.3.1", "known_error": "In our tests against HSE06 with spin–orbit coupling, r²SCAN's mean masses were 8% off for the electrons of 12 semiconductors and 13% off for the holes of nine, which were mostly too light."}, "notes": ["A carrier's mass is the harmonic mean over directions.", "The distance to the next band is the least at one k-point, among the states within 0.1 eV of the edge.", "Coordinates of k are in the reciprocal axes of the conventional cell.", "The remaining notes are on the crystal's structure and ground state.", "The gap in r²SCAN+rVV10 is typically 20 to 30% too narrow, by our tests."], "structure": {"cell": {"a": 4.117, "b": 15.002, "c": 10.884}, "sites": [["Rb", "4c", 0, 0.2565, 0.25], ["Y", "4a", 0, 0, 0], ["Zn", "4c", 0, 0.5398, 0.25], ["Se", "4c", 0, 0.9399, 0.25], ["Se", "8f", 0, 0.3749, 0.5609]], "relaxed_in": "r²SCAN+rVV10", "starting_structure": "a calculated one from the Alexandria database"}, "values": {"electron_mass_mₑ": 0.6, "electron_masses_by_direction_mₑ": {"along a": 0.3, "along c": 1.1, "along b": 1.5}, "electron_density_of_states_mass_mₑ": 0.92, "effective_density_of_conduction_states_at_300_K_per_cm3": 2.2e+19, "conduction_bottom_at": "zone-boundary point k = (0, 1, 0)", "distance_to_the_next_conduction_band_eV": 0.24, "hole_mass_mₑ": 0.66, "hole_masses_by_direction_mₑ": {"along a": 0.26, "along c": 2.4, "along b": 3.1}, "hole_density_of_states_mass_mₑ": 1.1, "effective_density_of_valence_states_at_300_K_per_cm3": 2.9e+19, "valence_top_at": "Γ", "distance_to_the_next_valence_band_eV": 0.04}, "ground_state": {"method": "r²SCAN+rVV10", "program": "dft", "energy_above_hull_meV_per_atom": 0, "magnetic_order": "none"}, "run_times": {"this_property": ["r²SCAN+rVV10 single point with band energies, 6 runs (12 atoms, 48 k-points): from 8 s (bands at 42 k-points) to 23 s (bands at 320 k-points) on 16 vCPUs, summing to 94 s.", "BoltzTraP2, band interpolation and Boltzmann transport (12 atoms, 6 bands, 650 irreducible k-points): 13 s on 4 vCPUs (Intel Xeon).", "Together these used 26 vCPU-minutes."]}}